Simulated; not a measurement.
{"material": "P6/mmm YSi₂(10-11) on P6₃/mcm Nb₅N₆(10-10)", "family": "joints between two conductors", "design": {"substrate": "Nb5N6", "film": "YSi2 P6/mmm", "fit": 1}, "method": "One abrupt interface between two stoichiometric slabs in vacuum, at 0 K, with the film strained to the substrate. Indices are on the axes of each space group's standard setting. Each crystal was relaxed beforehand in r²SCAN+rVV10 in VASP. The learned potential PET-MAD ranked its faces and endings, and with D3 chose the arrangement, and but for magnetic metals and some other magnets set the film's thinning and inner displacements and each slab's far face, which DFT holds as they are. r²SCAN+rVV10 in our DFT code (PAW, 480 eV, dipole correction) relaxed up to 6 Å on each side of the interface, and the same atoms of each slab alone, for up to three pairs of endings. The values are those of the pair with the highest work of separation less the cost of its two cuts, which is the potential's less what the bare slabs gain in DFT.", "check_against_measurements": {"summary": "The works were compared with published values for 30 pairs. The 6 pairs of solid elements, whose values rest on estimated surface energies, were 0.27 J/m² off (root mean square), but the 24 of a metal on a carbide, nitride or boride, mostly measured as liquid drops and then raised by 28% (the median by which the solid metals' calculated surface energies exceed their liquids' measured surface tensions), were 1.3 J/m² too high on average, and their differences hardly beat predicting none (1.15 against 1.26 J/m²). The work functions of 41 faces, nearly all of elements, were 0.31 eV off, and 0.11 eV too low on average. Works between other compounds, and the distance, are unchecked. About a fifth of the library was added after this comparison: most of its magnets, ordered alloys and semimetals, every crystal of over 24 atoms, and those with Pr, Nd or a noble gas.", "properties": {"work of separation": {"bar": "missed, with an error in a change of 1.18 J/m², against a bar of 0.45 and 1.44 for predicting no change", "least_change_taken_as_resolved": "1.45 J/m²"}, "contact potential": {"bar": "missed, with an error in a change of 0.41 eV, against a bar of 0.30 and 0.82 for predicting no change", "least_change_taken_as_resolved": "0.45 eV"}}}, "warnings": ["Nothing tests how far the two crystals would react in time, or whether this interface could be grown. Other faces, endings or oxygen contents can give very different values."], "substrate": {"formula": "Nb5N6", "space_group": "P6_3/mcm", "lattice_lengths_A": [5.2, 5.2, 10.387], "face": "(10-10)", "cells_in_the_ending": 1, "outer_planes_before_relaxing": "Nb₄N₄, Nb₄N₄ at 1.5 Å", "on_the_relaxed_bare_face": "each element's outermost atom lies at a depth of 0.0 Å for N and 0.2 Å for Nb", "bare_work_function_eV": 3.61}, "film": {"formula": "YSi2", "space_group": "P6/mmm", "lattice_lengths_A": [4.067, 4.067, 3.975], "face": "(10-11)", "cells_in_the_ending": 1, "outer_planes_before_relaxing": "Si, Y at 0.4 Å, Si at 0.9 Å, Si at 2.6 Å", "on_the_relaxed_bare_face": "each element's outermost atom lies at a depth of 0.0 Å for Si and 0.6 Å for Y", "note": "The lattice lengths are the unstrained crystal's, and the bare levels the strained film's.", "bare_work_function_eV": 4.11}, "fit": "5 cells of YSi₂(10-11) on 2 of Nb₅N₆(10-10), with [10-1-2] along [1-210], in 108.0 Å² and 207 atoms; the film is strained by +2.2% and −2.1% in the plane and −0.1% along its normal", "values": {"work_of_separation_J_per_m2": 2.68, "shortest_distance_across_A": 1.81, "contact_potential_eV": 0.51}, "standard_errors": {}, "definitions": {"work_of_separation_J_per_m2": "The energy to part the interface into two relaxed slabs, with the film still strained.", "shortest_distance_across_A": "The shortest distance between an atom of the substrate and one of the film.", "contact_potential_eV": "The film's work function less the substrate's, on the bare faces that join."}, "search": ["the learned potential PET-MAD, with D3's dispersion, relaxed 32 placings of 3 pairs of endings, and has a work of separation of 2.64 J/m² for this one", "Nb₅N₆ ends, before relaxing and in one cell of its face, in Nb₄N₄, Nb₄N₄ at 1.5 Å", "YSi₂ ends, before relaxing and in one cell of its face, in Si, Y at 0.4 Å, Si at 0.9 Å, Si at 2.6 Å"], "other_endings": ["in the same DFT with Nb₅N₆ ending in NbN₂, Nb₄N₄ at 1.5 Å, Nb₄N₄ at 3.0 Å (the cut goes through a plane of Nb₂N₄, and leaves it partly filled, with NbN₂), which ranks 0.24 J/m² behind: contact potential +0.06 eV and work of separation 2.31 J/m², with a bare work function of 4.05 eV for Nb₅N₆ and Si–N nearest across (its joined cell's furthest atom, of Si, moved 1.58 Å; less sure, for a rearranged joined cell)", "in the same DFT with Nb₅N₆ ending in Nb₂N₄, Nb₄N₄ at 1.5 Å, Nb₄N₄ at 3.0 Å, which ranks 0.61 J/m² behind: contact potential +0.27 eV and work of separation 2.01 J/m², with a bare work function of 3.85 eV for Nb₅N₆ and Si–N nearest across (its joined cell's furthest atom, of Si, moved 0.79 Å)"], "bonding": "shortest distance across 1.81 Å (Si–N, the film's atom first); contacts within 1.17 times their covalent radii and 0.7 Å of both atoms' shortest: Si–N 0.9 per nm² at 1.81 Å, Y–N 5.6 per nm² at 2.42–2.75 Å, Si–Nb 13.0 per nm² at 2.49–2.96 Å, Y–Nb 2.8 per nm² at 3.02–3.13 Å", "structure": {"cell_A": [[-10.399, 0.0, 0.0], [-5.2, -10.387, 0.0], [0.0, 0.0, 38.4]], "symbols": "Nb Nb N N N N Nb Nb Nb Nb N N N N N N N N Nb Nb Nb Nb Nb Nb N N N N Nb Nb Nb Nb N N N N N N N N Nb Nb Nb Nb Nb Nb N N N N Nb Nb Nb Nb N N N N N N N N Nb Nb Nb Nb Nb Nb N N N N Nb Nb Nb Nb N N N N N N N N Nb Nb Nb Nb Nb Nb N N N N Nb Nb Nb Nb N N N N N N N N Nb Nb Nb Nb Nb Nb N N N N Nb Nb Nb Nb N N N N N N N N Nb Nb Nb Nb Si Y Si Si Y Si Si Y Si Si Y Si Si Y Si Si Y Si Si Y Si Si Y Si Si Y Si Si Y Si Si Y Si Si Y Si Si Y Si Si Y Si Si Y Si Si Y Si Si Y Si Si Y Si Si Y Si Si Y Si Si Y Si Si Y Si Si Y Si Si Y Si Si Y Si", "substrate_atoms": 132, "positions_from_the_learned_potential_A": [[-9.71, -2.59, 6.59], [-5.89, -7.79, 6.59], [-9.64, -6.48, 6.57], [-5.96, -3.9, 6.57], [-5.96, -1.29, 6.57], [-9.64, -9.1, 6.57], [-6.96, -2.59, 7.93], [-8.63, -7.79, 7.93], [-5.2, -10.38, 7.82], [-5.2, -5.19, 7.82], [-6.9, -6.48, 7.96], [-8.7, -1.28, 7.97], [-6.9, -9.1, 7.96], [-8.7, -3.91, 7.97], [-6.13, -3.91, 9.42], [-9.47, -9.1, 9.43], [-6.12, -1.28, 9.43], [-9.48, -6.48, 9.42], [-7.8, -10.39, 9.51], [-7.8, -5.2, 9.51], [-6.02, -7.79, 9.51], [-9.58, -2.6, 9.51], [-6.91, -2.6, 10.98], [-8.69, -7.79, 10.98], [-6.95, -6.46, 10.96], [-8.65, -3.92, 10.96], [-8.65, -1.27, 10.96], [-6.95, -9.12, 10.96], [-9.56, -2.6, 12.43], [-6.04, -7.79, 12.43], [-2.6, 0.0, 12.47], [-7.8, -5.19, 12.47], [-9.51, -6.46, 12.5], [-6.08, -1.27, 12.5], [-9.51, -9.12, 12.5], [-6.08, -3.93, 12.5], [-8.69, -3.93, 13.92], [-6.91, -9.12, 13.93], [-8.68, -1.27, 13.92], [-6.92, -6.46, 13.94], [-5.2, -0.0, 13.98], [-10.41, -5.2, 13.95], [-8.65, -7.79, 14.02], [-6.96, -2.6, 14.0], [-9.49, -2.6, 15.43], [-6.11, -7.79, 15.47], [-9.57, -6.49, 15.44], [-6.03, -3.92, 15.45], [-6.03, -1.29, 15.45], [-9.58, -9.11, 15.48], [-6.94, -2.61, 16.91], [-8.67, -7.76, 16.99], [-10.36, -0.01, 16.93], [-5.19, -5.21, 16.96], [-6.95, -6.46, 17.05], [-8.66, -1.28, 17.01], [-6.9, -9.08, 17.02], [-8.68, -3.93, 17.0], [-6.03, -3.94, 18.42], [-9.6, -9.1, 18.49], [-5.95, -1.31, 18.52], [-9.61, -6.36, 18.41], [-7.87, -10.33, 18.33], [-7.69, -5.09, 18.44], [-6.06, -7.78, 18.51], [-9.71, -2.59, 18.37], [-4.51, -2.59, 6.59], [-11.09, -7.79, 6.59], [-4.44, -6.48, 6.57], [-11.16, -3.9, 6.57], [-0.76, -1.29, 6.57], [-14.84, -9.1, 6.57], [-1.76, -2.59, 7.93], [-13.83, -7.79, 7.93], [-10.4, -10.38, 7.82], [-10.4, -5.19, 7.82], [-12.1, -6.48, 7.96], [-3.5, -1.28, 7.97], [-12.1, -9.1, 7.96], [-3.5, -3.91, 7.97], [-11.33, -3.91, 9.42], [-14.67, -9.1, 9.43], [-0.93, -1.28, 9.43], [-4.28, -6.48, 9.42], [-13.0, -10.39, 9.51], [-13.0, -5.2, 9.51], [-11.22, -7.79, 9.51], [-4.38, -2.6, 9.51], [-1.71, -2.6, 10.98], [-13.89, -7.79, 10.98], [-12.15, -6.46, 10.96], [-3.45, -3.92, 10.96], [-3.45, -1.27, 10.96], [-12.15, -9.12, 10.96], [-4.36, -2.6, 12.43], [-11.24, -7.79, 12.43], [-7.8, 0.0, 12.47], [-2.6, -5.19, 12.47], [-4.32, -6.46, 12.5], [-0.88, -1.27, 12.5], [-14.71, -9.12, 12.5], [-11.28, -3.93, 12.5], [-3.49, -3.93, 13.91], [-12.11, -9.12, 13.93], [-3.49, -1.27, 13.92], [-12.12, -6.47, 13.93], [-5.2, -10.38, 13.96], [-5.21, -5.21, 13.97], [-13.85, -7.79, 14.01], [-1.76, -2.59, 14.0], [-4.28, -2.61, 15.43], [-11.32, -7.8, 15.45], [-4.37, -6.49, 15.47], [-11.24, -3.9, 15.43], [-0.82, -1.26, 15.46], [-14.77, -9.1, 15.46], [-1.77, -2.61, 16.92], [-13.86, -7.81, 16.98], [-10.42, -10.39, 16.97], [-10.41, -5.21, 16.9], [-12.16, -6.49, 16.99], [-3.47, -1.27, 16.95], [-12.16, -9.16, 17.03], [-3.46, -3.95, 16.97], [-11.28, -4.01, 18.41], [-14.73, -9.23, 18.54], [-0.89, -1.19, 18.38], [-4.41, -6.44, 18.52], [-7.62, -0.23, 18.52], [-2.65, -5.23, 18.44], [-11.28, -7.79, 18.44], [-4.35, -2.62, 18.4], [-3.64, -2.25, 31.83], [-1.48, -0.17, 31.15], [-4.48, -0.18, 31.02], [-11.04, -2.25, 29.06], [-3.65, -2.25, 28.66], [-1.41, -0.17, 28.24], [-2.96, -0.17, 26.48], [-11.14, -2.25, 26.05], [-3.72, -2.25, 25.62], [-5.23, -2.26, 23.86], [-2.98, -0.21, 23.43], [-11.1, -2.25, 23.23], [-1.55, -2.6, 21.18], [-10.28, -5.03, 20.31], [-3.2, -1.07, 20.56], [-8.84, -0.18, 31.83], [-11.88, -8.48, 31.15], [-4.48, -8.49, 31.02], [-5.84, -0.17, 29.06], [-8.85, -0.17, 28.66], [-11.81, -8.48, 28.24], [-13.36, -8.48, 26.48], [-5.94, -0.17, 26.05], [-8.92, -0.17, 25.62], [-10.42, -0.08, 23.81], [-13.4, -8.41, 23.35], [-6.1, -0.19, 23.07], [-7.67, -0.08, 21.26], [-5.77, -2.23, 20.93], [-13.59, -8.54, 19.86], [-8.84, -8.49, 31.83], [-6.68, -6.41, 31.15], [-9.68, -6.41, 31.02], [-5.84, -8.48, 29.06], [-8.85, -8.48, 28.66], [-6.61, -6.41, 28.24], [-8.16, -6.4, 26.48], [-5.94, -8.48, 26.05], [-8.92, -8.48, 25.62], [-10.4, -8.52, 23.82], [-8.16, -6.48, 23.45], [-6.0, -8.52, 22.72], [-7.34, -8.98, 20.69], [-10.44, -0.26, 20.44], [-7.75, -6.72, 20.48], [-3.64, -6.41, 31.83], [-11.88, -4.33, 31.15], [-4.48, -4.33, 31.02], [-11.04, -6.41, 29.06], [-3.65, -6.4, 28.66], [-11.81, -4.33, 28.24], [-2.96, -4.32, 26.48], [-11.14, -6.4, 26.05], [-3.72, -6.4, 25.62], [-5.21, -6.45, 23.82], [-2.95, -4.32, 23.46], [-11.16, -6.48, 22.83], [-12.38, -6.79, 20.76], [-10.16, -8.97, 20.9], [-3.38, -3.81, 20.54], [-8.84, -4.33, 31.83], [-6.68, -2.25, 31.15], [-9.68, -2.26, 31.02], [-5.84, -4.33, 29.06], [-8.85, -4.33, 28.66], [-6.61, -2.25, 28.24], [-8.16, -2.25, 26.48], [-5.94, -4.32, 26.05], [-8.92, -4.32, 25.62], [-10.37, -4.43, 23.79], [-8.2, -2.22, 23.51], [-6.04, -4.34, 23.08], [-7.58, -4.49, 21.29], [-4.91, -6.15, 20.89], [-8.54, -2.37, 20.54]], "relaxed_positions_A": [[-9.71, -2.59, 6.59], [-5.89, -7.79, 6.59], [-9.64, -6.48, 6.57], [-5.96, -3.9, 6.57], [-5.96, -1.29, 6.57], [-9.64, -9.1, 6.57], [-6.96, -2.59, 7.93], [-8.63, -7.79, 7.93], [-5.2, -10.38, 7.82], [-5.2, -5.19, 7.82], [-6.9, -6.48, 7.96], [-8.7, -1.28, 7.97], [-6.9, -9.1, 7.96], [-8.7, -3.91, 7.97], [-6.13, -3.91, 9.42], [-9.47, -9.1, 9.43], [-6.12, -1.28, 9.43], [-9.48, -6.48, 9.42], [-7.8, -10.39, 9.51], [-7.8, -5.2, 9.51], [-6.02, -7.79, 9.51], [-9.58, -2.6, 9.51], [-6.91, -2.6, 10.98], [-8.69, -7.79, 10.98], [-6.95, -6.46, 10.96], [-8.65, -3.92, 10.96], [-8.65, -1.27, 10.96], [-6.95, -9.12, 10.96], [-9.56, -2.6, 12.43], [-6.04, -7.79, 12.43], [-2.6, 0.0, 12.47], [-7.8, -5.19, 12.47], [-9.51, -6.46, 12.5], [-6.08, -1.27, 12.5], [-9.51, -9.12, 12.5], [-6.08, -3.93, 12.5], [-8.69, -3.94, 13.93], [-6.91, -9.12, 13.95], [-8.69, -1.26, 13.94], [-6.91, -6.45, 13.94], [-5.2, -0.01, 14.02], [-10.41, -5.19, 13.98], [-8.65, -7.8, 14.02], [-6.95, -2.6, 14.0], [-9.48, -2.61, 15.45], [-6.12, -7.79, 15.48], [-9.58, -6.47, 15.46], [-6.02, -3.94, 15.46], [-6.02, -1.28, 15.47], [-9.57, -9.11, 15.5], [-6.93, -2.62, 16.91], [-8.66, -7.76, 17.0], [-10.35, 0.02, 16.99], [-5.19, -5.25, 17.01], [-6.95, -6.45, 17.04], [-8.67, -1.3, 17.01], [-6.89, -9.07, 17.01], [-8.68, -3.94, 17.0], [-6.03, -3.95, 18.4], [-9.59, -9.13, 18.55], [-5.96, -1.35, 18.49], [-9.63, -6.37, 18.4], [-7.84, -10.31, 18.39], [-7.71, -5.06, 18.53], [-6.06, -7.74, 18.52], [-9.7, -2.62, 18.38], [-4.51, -2.59, 6.59], [-11.09, -7.79, 6.59], [-4.44, -6.48, 6.57], [-11.16, -3.9, 6.57], [-0.76, -1.29, 6.57], [-14.84, -9.1, 6.57], [-1.76, -2.59, 7.93], [-13.83, -7.79, 7.93], [-10.4, -10.38, 7.82], [-10.4, -5.19, 7.82], [-12.1, -6.48, 7.96], [-3.5, -1.28, 7.97], [-12.1, -9.1, 7.96], [-3.5, -3.91, 7.97], [-11.33, -3.91, 9.42], [-14.67, -9.1, 9.43], [-0.93, -1.28, 9.43], [-4.28, -6.48, 9.42], [-13.0, -10.39, 9.51], [-13.0, -5.2, 9.51], [-11.22, -7.79, 9.51], [-4.38, -2.6, 9.51], [-1.71, -2.6, 10.98], [-13.89, -7.79, 10.98], [-12.15, -6.46, 10.96], [-3.45, -3.92, 10.96], [-3.45, -1.27, 10.96], [-12.15, -9.12, 10.96], [-4.36, -2.6, 12.43], [-11.24, -7.79, 12.43], [-7.8, 0.0, 12.47], [-2.6, -5.19, 12.47], [-4.32, -6.46, 12.5], [-0.88, -1.27, 12.5], [-14.71, -9.12, 12.5], [-11.28, -3.93, 12.5], [-3.48, -3.94, 13.93], [-12.11, -9.13, 13.94], [-3.49, -1.26, 13.94], [-12.11, -6.46, 13.94], [-5.21, -10.39, 13.99], [-5.2, -5.18, 14.0], [-13.85, -7.79, 14.01], [-1.75, -2.59, 14.01], [-4.28, -2.6, 15.45], [-11.33, -7.8, 15.47], [-4.37, -6.47, 15.48], [-11.24, -3.92, 15.45], [-0.81, -1.26, 15.48], [-14.76, -9.11, 15.46], [-1.77, -2.6, 16.95], [-13.84, -7.82, 16.98], [-10.41, -10.36, 17.03], [-10.43, -5.22, 16.98], [-12.14, -6.5, 16.99], [-3.45, -1.27, 16.97], [-12.16, -9.16, 17.04], [-3.46, -3.94, 16.97], [-11.28, -4.01, 18.45], [-14.71, -9.23, 18.52], [-0.86, -1.19, 18.42], [-4.37, -6.43, 18.58], [-7.65, -0.33, 18.6], [-2.67, -5.24, 18.47], [-11.29, -7.83, 18.45], [-4.32, -2.6, 18.42], [-3.7, -2.28, 31.94], [-1.55, -0.2, 31.26], [-4.54, -0.2, 31.13], [-11.1, -2.27, 29.17], [-3.72, -2.27, 28.77], [-1.48, -0.2, 28.35], [-3.03, -0.19, 26.59], [-11.21, -2.27, 26.16], [-3.78, -2.27, 25.74], [-5.28, -2.28, 23.98], [-3.03, -0.23, 23.57], [-11.13, -2.31, 23.35], [-1.64, -2.63, 21.31], [-10.27, -5.04, 20.39], [-3.18, -1.06, 20.6], [-8.9, -0.2, 31.94], [-11.95, -8.5, 31.26], [-4.54, -8.51, 31.13], [-5.9, -0.2, 29.17], [-8.92, -0.19, 28.77], [-11.88, -8.51, 28.35], [-13.43, -8.5, 26.59], [-6.01, -0.19, 26.16], [-8.98, -0.19, 25.74], [-10.46, -0.09, 23.9], [-13.42, -8.53, 23.52], [-6.11, -0.21, 23.16], [-7.63, -0.1, 21.28], [-5.71, -2.24, 21.08], [-13.68, -8.59, 19.85], [-8.9, -8.51, 31.94], [-6.75, -6.43, 31.26], [-9.74, -6.43, 31.13], [-5.9, -8.51, 29.17], [-8.92, -8.5, 28.77], [-6.68, -6.43, 28.35], [-8.23, -6.42, 26.59], [-6.01, -8.5, 26.16], [-8.98, -8.5, 25.74], [-10.43, -8.52, 23.9], [-8.18, -6.47, 23.57], [-6.07, -8.52, 22.81], [-7.25, -9.0, 20.7], [-10.43, -0.4, 20.6], [-7.81, -6.75, 20.54], [-3.7, -6.43, 31.94], [-11.95, -4.35, 31.26], [-4.54, -4.35, 31.13], [-11.1, -6.43, 29.17], [-3.72, -6.43, 28.77], [-11.88, -4.35, 28.35], [-3.03, -4.35, 26.59], [-11.21, -6.42, 26.16], [-3.78, -6.42, 25.74], [-5.22, -6.49, 23.92], [-3.03, -4.33, 23.62], [-11.29, -6.52, 22.86], [-12.35, -6.86, 20.72], [-10.1, -8.95, 21.01], [-3.39, -3.89, 20.58], [-8.9, -4.35, 31.94], [-6.75, -2.27, 31.26], [-9.74, -2.28, 31.13], [-5.9, -4.35, 29.17], [-8.92, -4.35, 28.77], [-6.68, -2.27, 28.35], [-8.23, -2.27, 26.59], [-6.01, -4.35, 26.16], [-8.98, -4.35, 25.74], [-10.43, -4.53, 23.88], [-8.26, -2.28, 23.58], [-6.06, -4.38, 23.2], [-7.52, -4.52, 21.33], [-4.91, -6.27, 21.03], [-8.45, -2.43, 20.52]], "largest_force_eV_per_A": 0.056}, "run_times": ["structure search with the learned potential PET-MAD and D3 (207 atoms): 616 s on 16 vCPUs (AMD EPYC).", "r²SCAN+rVV10 relaxation of a slab in our DFT code, 7 runs (75 to 207 atoms): 99 to 677 s each on 16 vCPUs (AMD EPYC, Intel Xeon).", "r²SCAN+rVV10 single point of a slab in our DFT code, 3 runs (207 atoms): 207 to 263 s each on 60 vCPUs (Intel Xeon).", "r²SCAN+rVV10 single point of a slab in our DFT code, 4 runs (75 to 132 atoms): 78 to 214 s each on 16 vCPUs (AMD EPYC, Intel Xeon)."]}